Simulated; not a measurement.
{"series": "Guests making the same hops into vacancies of amorphous Ni₅₅W₄₅, in which only the guest changes", "guest": "Sb", "host": "amorphous Ni₅₅W₄₅", "what": "One Sb atom on a site of Ni or W, hopping into a vacancy of that site's element beside it. A real glass needn't diffuse by vacancies, which can close up, above all when it's warm.", "method": "Plane-wave PAW DFT in our DFT code, in neutral cells at the host's own lattice, with a Gaussian smearing of 0.1 eV and no vibrational terms. r²SCAN relaxed the atoms to about 0.025 eV/Å, and ran climbing-image elastic bands to 0.06, at the one k-point (¼, ¼, ¼) and without the program's default test that a top has only one unstable direction. Its energies are single points with a search for lower electronic states, on a shifted 2×2×2 mesh, with a smooth cutoff centred on 510 eV, and are extrapolated to no smearing. PBEsol and RPBE have the same structures, scaled to the host's volume in that functional, with no relaxation or search of their own, so a very low barrier can come out negative. They start from r²SCAN's state, or for a foreign guest from V to Ni afresh, with a moment on it.", "search": "The learned potential PET-MAD-S 1.6 tried 24 random vacancies, each with up to three of its nearest like atoms. 18 stayed open at both ends of a hop with a barrier, and each took its easiest such hop. r²SCAN ran 12 of them for the host's own atom, and these are among those that it confirmed. So they aren't a fair sample of all its sites, and probably favour that atom over a guest. A guest starts from that atom's band. The potential also relaxed three bowed paths for it, and r²SCAN ran the lowest that went another way, if that was about as low. Other neighbours' hops, and the vacancy's way back round the guest, weren't tried.", "definitions": "The substitution energy is that of exchanging a host atom for the guest, with both elements as reservoirs. It and the binding count from any lower state to which the host relaxed once its atom was put back (host_settled_by_eV). A vacancy's formation energy is against its own element too. The binding is positive where the guest makes the vacancy cheaper to form. The barrier is the path's top over its start. The activation over the host's own atom is the guest's barrier, less that atom's on the same hop and less the binding. An element's reference is its crystal, relaxed in each functional: rhombohedral Sb; face-centred cubic Ni (μB an atom: 0.7 in r²SCAN, 0.6 in PBEsol, 0.7 in RPBE); body-centred cubic W. A rate is (kT/h) exp(−barrier/kT), with that prefactor assumed, for a guest that is already at the start. It ignores the hop back, and so is no rate of diffusion. Neighbours lie within 0.45 Å of the sum of the two covalent radii. Charges and volumes are Bader's, and are null where the program warned of unstable basins at or beside the guest, and for Be, whose charges proved erratic. Moments are Hirshfeld's, and in a host that is otherwise no magnet a small one on the cell alone may be an artefact. atoms_near lists those within 3.6 Å of the guest, by their x, y and z from it in Å. band is at the one k-point, and gives each image's distance of the guest from its start in Å, and its energy in eV. Of the other bands, an unfinished one was usually stopped as too high, so its top is no saddle, and one to no well ends under 0.05 eV below its top. band's_warnings are the program's own codes. estimated_change_at_a_relaxed_volume_eV comes from the pressures and the bulk modulus, and isn't included in any value.", "lab_check": "This missed its check. In 14 cases in glasses of metals alone, changes between guests in the main method's mean activation over the host's own atom were set against those in measured activation energies of diffusion (Hahn et al., 1987; Dörner and Mehrer, 1991; Sharma et al., 1994; Faupel et al., 2003). They were off by a mean of 0.28 eV, or 99% of their measured size, and 3 of the 6 over 0.3 eV had the right sign. No barrier, binding, substitution energy or vacancy's energy was checked by itself.", "known_errors": "Sites differ, and one guest's barriers in one host scatter by a median 60% of their mean. A missed path leaves a barrier too high. Twice as many bowed paths from another seed moved 48 barriers by a mean of 0.000 eV (0.0% of their mean size). Going from the one k-point to the mesh moved 1309 barriers of voids and vacancies by a mean of 0.05 eV (5% of their mean size), and a 3×3×3 mesh then moved 16 voids' barriers by a mean of 0.02 eV (1% of their mean size). VASP's r²SCAN, on the same structures, differed from 23 barriers by a mean of 0.005 eV (0.5% of their mean size). The test of a top's order left 13 voids' barriers unchanged, 12 of them in metallic glasses. Three more, in trial cells of nitrides, gave no comparison, as the repeat found a lower start. No larger cell was tried.", "the_host": {"cells": "3 periodic cells with no surface, chosen from four or five for a low energy and no strong Bragg peak, though so small a cell can be partly ordered or demixed. Learned potentials quenched them from the melt (NEP89, under 1 GPa, at about 2 and 30 K/ps; PET-MAD-S 1.6 at about 60 K/ps). The learned PET-MAD-S 1.6 annealed each briefly and kept whichever of 520 or more local disturbances, swaps of unlike atoms among them, lowered it, and r²SCAN relaxed it to about zero stress. Such a glass can still settle further, and a deposited film can be more porous, less pure or crystalline.", "atoms_in_a_cell": {"Ni": 55, "W": 45}, "in_r²SCAN_without_spin": {"density_g_cm3": 14.75, "one_cell's_rough_bulk_modulus_GPa": 280, "states_at_the_Fermi_level_per_eV_and_atom": 0.85, "mean_Bader_charges_e": {"Ni": -0.38, "W": 0.46}}}, "over_the_hops": {"on_Ni_sites": {"substitution_energy_eV": {"count": 3, "mean": {"r²SCAN": 0.93, "PBEsol": 0.89, "RPBE": 1.0}, "r²SCAN's_range": [0.48, 1.3], "r²SCAN's_standard_error": 0.24, "methods'_agreement_beyond_0.05_eV": {"on_each_member's_sign": {"agree": 3, "disagree": 0}, "on_each_pair's_order": {"agree": 3, "disagree": 0}}}, "binding_to_the_vacancy_eV": {"count": 2, "mean": {"r²SCAN": 0.26, "PBEsol": 0.24, "RPBE": 0.25}, "r²SCAN's_range": [-0.16, 0.68], "r²SCAN's_standard_error": 0.42, "methods'_agreement_beyond_0.05_eV": {"on_each_member's_sign": {"agree": 2, "disagree": 0}, "on_each_pair's_order": {"agree": 1, "disagree": 0}}}, "barrier_eV": {"count": 2, "mean": {"r²SCAN": 0.75, "PBEsol": 0.71, "RPBE": 0.63}, "r²SCAN's_range": [0.06, 1.44], "r²SCAN's_standard_error": 0.69, "methods'_agreement_beyond_0.05_eV": {"on_each_member's_sign": {"agree": 1, "disagree": 0, "too_close_to_tell": 1}, "on_each_pair's_order": {"agree": 1, "disagree": 0}}}, "activation_over_the_host's_own_atom_eV": {"count": 2, "mean": {"r²SCAN": -0.59, "PBEsol": -0.62, "RPBE": -0.61}, "r²SCAN's_range": [-0.92, -0.26], "r²SCAN's_standard_error": 0.33, "methods'_agreement_beyond_0.05_eV": {"on_each_member's_sign": {"agree": 2, "disagree": 0}, "on_each_pair's_order": {"agree": 1, "disagree": 0}}}}, "on_W_sites": {"substitution_energy_eV": {"count": 1, "mean": {"r²SCAN": 0.7, "PBEsol": 0.53, "RPBE": 0.75}, "methods'_agreement_beyond_0.05_eV": {"on_each_member's_sign": {"agree": 1, "disagree": 0}}}, "binding_to_the_vacancy_eV": null, "barrier_eV": {"count": 1, "mean": {"r²SCAN": 0.28, "PBEsol": 0.28, "RPBE": 0.24}, "methods'_agreement_beyond_0.05_eV": {"on_each_member's_sign": {"agree": 1, "disagree": 0}}}, "activation_over_the_host's_own_atom_eV": null}}, "hops": [{"hop": 1, "cell": 2, "between_sites_of": "Ni", "barrier_eV": {"r²SCAN": 0.06, "PBEsol": 0.0, "RPBE": 0.03}, "end_over_start_eV": {"r²SCAN": -0.2, "PBEsol": -0.28, "RPBE": -0.22}, "substitution_energy_eV": {"r²SCAN": 0.99, "PBEsol": 0.99, "RPBE": 1.09}, "binding_to_the_vacancy_eV": {"r²SCAN": 0.68, "PBEsol": 0.66, "RPBE": 0.66}, "activation_over_the_host's_own_atom_eV": {"r²SCAN": -0.92, "PBEsol": -0.9, "RPBE": -0.87}, "barrier_of_the_host's_own_atom_eV": {"r²SCAN": 0.3, "PBEsol": 0.24, "RPBE": 0.23}, "vacancy's_formation_energy_with_no_guest_eV": {"r²SCAN": 2.0, "PBEsol": 2.16, "RPBE": 1.98}, "log10_of_the_hop's_rate_per_s": {"100 °C": {"r²SCAN": 12.1, "PBEsol": 12.8, "RPBE": 12.5, "spread": 0.7}, "400 °C": {"r²SCAN": 12.7, "PBEsol": 13.1, "RPBE": 12.9, "spread": 0.4}}, "in_r²SCAN": {"with_no_vacancy": {"distance_from_the_site_Å": 0.1, "neighbours": {"Ni": {"count": 5, "shortest_Å": 2.44, "mean_Å": 2.57}, "W": {"count": 7, "shortest_Å": 2.68, "mean_Å": 2.86}}, "charge_e": -0.19, "volume_Å³": 17.0, "moment_μB": 0.0}, "at_the_start": {"neighbours": {"Ni": {"count": 3, "shortest_Å": 2.38, "mean_Å": 2.48}, "W": {"count": 7, "shortest_Å": 2.67, "mean_Å": 2.89}}, "charge_e": -0.17, "volume_Å³": 18.9, "moment_μB": 0.0, "atoms_near": "Ni -2.30 -0.61 0.00; Ni 1.21 -2.17 0.23; Ni 1.61 -0.96 -1.77; W 2.26 0.44 1.36; W 0.75 2.59 0.40; W -1.55 1.74 -1.54; W -0.88 -1.36 -2.30; W -1.81 1.69 1.55; W -1.15 -2.86 0.15; Ni 2.72 1.24 -1.03; W 0.83 1.30 -2.80; Ni 0.41 1.41 2.85"}, "at_the_top": {"neighbours": {"Ni": {"count": 4, "shortest_Å": 2.35, "mean_Å": 2.57}, "W": {"count": 7, "shortest_Å": 2.69, "mean_Å": 2.98}}, "charge_e": -0.06, "volume_Å³": 19.0, "moment_μB": 0.0, "atoms_near": "Ni -2.26 -0.42 -0.51; Ni 1.26 -2.13 -0.46; Ni 1.60 -0.43 -2.04; W 2.47 0.69 0.80; Ni 0.48 1.47 2.29; W 0.82 2.70 -0.17; W -1.78 1.93 1.09; W -1.12 -2.73 -0.41; W -0.79 -1.12 -2.70; W -1.36 1.85 -2.03; W 2.40 -1.69 1.75"}, "moving_most_across_the_top": "the guest", "at_the_end": {"neighbours": {"Ni": {"count": 5, "shortest_Å": 2.44, "mean_Å": 2.66}, "W": {"count": 8, "shortest_Å": 2.85, "mean_Å": 3.03}}, "charge_e": 0.02, "volume_Å³": 18.5, "moment_μB": 0.0}, "jump_Å": 1.67, "neighbours_left_behind": 4, "other_atoms_that_moved_over_1_Å": [], "band": [[0.0, 0.0], [0.2, 0.04], [0.3, 0.06], [0.6, 0.08], [0.7, 0.07], [1.1, -0.02], [1.5, -0.13], [1.7, -0.17]], "moved_with_spin": false, "rise_in_the_cell's_pressure_from_start_to_top_GPa": -0.14, "estimated_change_at_a_relaxed_volume_eV": {"barrier": 0.01}}}, {"hop": 2, "cell": 2, "between_sites_of": "W", "no_binding": "The guest's places with and without the vacancy are 1.1 Å apart, so the difference between two sites might count as binding.", "barrier_eV": {"r²SCAN": 0.28, "PBEsol": 0.28, "RPBE": 0.24}, "end_over_start_eV": {"r²SCAN": 0.2, "PBEsol": 0.22, "RPBE": 0.19}, "substitution_energy_eV": {"r²SCAN": 0.7, "PBEsol": 0.53, "RPBE": 0.75}, "barrier_of_the_host's_own_atom_eV": {"r²SCAN": 0.96, "PBEsol": 0.93, "RPBE": 0.91}, "vacancy's_formation_energy_with_no_guest_eV": {"r²SCAN": 1.84, "PBEsol": 1.93, "RPBE": 1.64}, "log10_of_the_hop's_rate_per_s": {"100 °C": {"r²SCAN": 9.1, "PBEsol": 9.1, "RPBE": 9.6, "spread": 0.5}, "400 °C": {"r²SCAN": 11.0, "PBEsol": 11.1, "RPBE": 11.3, "spread": 0.3}}, "in_r²SCAN": {"with_no_vacancy": {"distance_from_the_site_Å": 0.3, "neighbours": {"Ni": {"count": 3, "shortest_Å": 2.49, "mean_Å": 2.53}, "W": {"count": 8, "shortest_Å": 2.76, "mean_Å": 2.89}}, "charge_e": -0.11, "volume_Å³": 18.0, "moment_μB": 0.0}, "at_the_start": {"neighbours": {"Ni": {"count": 4, "shortest_Å": 2.54, "mean_Å": 2.62}, "W": {"count": 5, "shortest_Å": 2.8, "mean_Å": 2.86}}, "charge_e": -0.06, "volume_Å³": 20.1, "moment_μB": 0.0, "atoms_near": "Ni 1.16 1.14 -1.95; Ni -1.11 -2.33 -0.04; Ni 1.07 2.41 0.30; Ni -1.18 0.52 -2.38; W -1.90 -0.51 1.99; W 2.77 0.46 0.37; W 0.57 0.72 2.68; W -2.77 -0.42 -0.52; W 0.70 -2.17 -1.93; Ni 2.13 -1.68 2.07; W -0.09 -2.36 2.55; Ni 2.88 -0.76 -1.86"}, "at_the_top": {"neighbours": {"Ni": {"count": 5, "shortest_Å": 2.43, "mean_Å": 2.72}, "W": {"count": 5, "shortest_Å": 2.73, "mean_Å": 2.91}}, "charge_e": 0.05, "volume_Å³": 19.6, "moment_μB": 0.0, "atoms_near": "Ni 1.66 1.76 0.27; Ni 1.65 0.27 -1.85; Ni -0.73 -0.24 -2.49; W -2.38 -1.23 -0.57; W -1.45 -1.28 1.97; W 1.13 -0.11 2.55; Ni -2.47 1.15 -1.28; Ni -0.62 -2.99 -0.12; W -0.01 2.24 -2.15; Ni -2.83 0.84 1.11; W 3.13 -0.36 0.42; Ni -1.36 2.92 -0.01; Ni -1.15 1.07 2.88; Ni 0.27 2.90 1.88"}, "moving_most_across_the_top": "the guest", "at_the_end": {"neighbours": {"Ni": {"count": 8, "shortest_Å": 2.43, "mean_Å": 2.74}, "W": {"count": 4, "shortest_Å": 2.78, "mean_Å": 2.84}}, "charge_e": 0.04, "volume_Å³": 18.9, "moment_μB": 0.0}, "jump_Å": 1.46, "neighbours_left_behind": 3, "other_atoms_that_moved_over_1_Å": [], "band": [[0.0, 0.0], [0.2, 0.04], [0.6, 0.21], [0.9, 0.24], [1.1, 0.23], [1.4, 0.17], [1.5, 0.16]], "moved_with_spin": false, "rise_in_the_cell's_pressure_from_start_to_top_GPa": 0.14, "estimated_change_at_a_relaxed_volume_eV": {"barrier": 0.0}}}, {"hop": 3, "cell": 3, "between_sites_of": "Ni", "barrier_eV": {"r²SCAN": 1.44, "PBEsol": 1.41, "RPBE": 1.24}, "end_over_start_eV": {"r²SCAN": 1.26, "PBEsol": 1.36, "RPBE": 1.18}, "substitution_energy_eV": {"r²SCAN": 0.48, "PBEsol": 0.42, "RPBE": 0.58}, "binding_to_the_vacancy_eV": {"r²SCAN": -0.16, "PBEsol": -0.18, "RPBE": -0.16}, "activation_over_the_host's_own_atom_eV": {"r²SCAN": -0.26, "PBEsol": -0.34, "RPBE": -0.36}, "barrier_of_the_host's_own_atom_eV": {"r²SCAN": 1.86, "PBEsol": 1.93, "RPBE": 1.76}, "vacancy's_formation_energy_with_no_guest_eV": {"r²SCAN": 0.44, "PBEsol": 0.55, "RPBE": 0.38}, "log10_of_the_hop's_rate_per_s": {"100 °C": {"r²SCAN": -6.6, "PBEsol": -6.2, "RPBE": -3.8, "spread": 2.8}, "400 °C": {"r²SCAN": 2.4, "PBEsol": 2.6, "RPBE": 3.9, "spread": 1.5}}, "host_settled_by_eV": {"r²SCAN": 0.02}, "in_r²SCAN": {"with_no_vacancy": {"distance_from_the_site_Å": 0.1, "neighbours": {"Ni": {"count": 7, "shortest_Å": 2.44, "mean_Å": 2.62}, "W": {"count": 6, "shortest_Å": 2.76, "mean_Å": 2.94}}, "charge_e": 0.04, "volume_Å³": 17.0, "moment_μB": 0.0}, "at_the_start": {"neighbours": {"Ni": {"count": 4, "shortest_Å": 2.51, "mean_Å": 2.56}, "W": {"count": 7, "shortest_Å": 2.66, "mean_Å": 2.85}}, "charge_e": -0.18, "volume_Å³": 17.8, "moment_μB": 0.0, "atoms_near": "Ni -1.94 0.85 -1.35; Ni 1.19 -1.56 -1.57; Ni 2.39 0.46 -0.93; Ni 0.28 0.67 -2.51; W 1.75 1.20 1.60; W -2.33 -1.42 0.30; W 0.69 -2.63 0.72; W -2.34 0.92 1.44; W -0.35 -1.13 2.65; W 0.78 2.57 -1.09; W -1.28 -1.76 -2.14; Ni -0.52 2.90 0.94; Ni -0.45 1.43 2.89"}, "at_the_top": {"neighbours": {"Ni": {"count": 4, "shortest_Å": 2.41, "mean_Å": 2.67}, "W": {"count": 6, "shortest_Å": 2.6, "mean_Å": 3.05}}, "charge_e": 0.01, "volume_Å³": 19.2, "moment_μB": 0.0, "atoms_near": "Ni 1.33 0.94 -1.78; Ni -0.15 -1.15 -2.25; W 0.70 2.18 1.22; W -0.49 -2.57 -0.06; W -1.63 -0.95 1.99; Ni 2.31 -1.56 0.00; Ni 0.49 0.26 2.88; Ni -1.50 1.64 2.13; Ni 2.65 0.17 1.96; Ni -0.72 1.08 -3.14; Ni -1.50 3.08 0.09; W -3.19 -1.20 -0.51; W 1.51 -2.10 2.30; W 3.37 0.68 -0.34; W -3.27 1.09 0.60; Ni -2.81 0.95 -1.99"}, "moving_most_across_the_top": "the guest", "at_the_end": {"neighbours": {"Ni": {"count": 5, "shortest_Å": 2.44, "mean_Å": 2.62}, "W": {"count": 5, "shortest_Å": 2.62, "mean_Å": 2.81}}, "charge_e": -0.09, "volume_Å³": 19.0, "moment_μB": 0.0}, "jump_Å": 1.95, "neighbours_left_behind": 6, "other_atoms_that_moved_over_1_Å": [], "band": [[0.0, 0.0], [0.0, 0.06], [0.2, 0.17], [0.3, 0.3], [0.7, 0.83], [1.3, 1.46], [1.7, 1.35], [1.9, 1.23]], "moved_with_spin": false, "rise_in_the_cell's_pressure_from_start_to_top_GPa": 1.01, "estimated_change_at_a_relaxed_volume_eV": {"barrier": -0.03}}}, {"hop": 4, "cell": 3, "between_sites_of": "Ni", "no_barrier": "The guest hardly rests at its start, as its path rises by under 0.05 eV, on the band or in the single points.", "no_binding": "The pair falls from its start with hardly any barrier, so that is no resting place.", "substitution_energy_eV": {"r²SCAN": 1.3, "PBEsol": 1.26, "RPBE": 1.33}, "barrier_of_the_host's_own_atom_eV": {"r²SCAN": 0.22, "PBEsol": 0.19, "RPBE": 0.18}, "vacancy's_formation_energy_with_no_guest_eV": {"r²SCAN": 1.72, "PBEsol": 1.87, "RPBE": 1.65}, "host_settled_by_eV": {"r²SCAN": 0.02}, "in_r²SCAN": {"with_no_vacancy": {"distance_from_the_site_Å": 0.3, "neighbours": {"Ni": {"count": 7, "shortest_Å": 2.37, "mean_Å": 2.61}, "W": {"count": 5, "shortest_Å": 2.66, "mean_Å": 2.83}}, "charge_e": -0.1, "volume_Å³": 16.7, "moment_μB": 0.0}, "at_the_start": {"neighbours": {"Ni": {"count": 5, "shortest_Å": 2.41, "mean_Å": 2.53}, "W": {"count": 4, "shortest_Å": 2.59, "mean_Å": 2.73}}, "charge_e": -0.02, "volume_Å³": 17.6, "moment_μB": 0.0, "atoms_near": "Ni 0.40 2.35 0.31; Ni 1.10 -1.55 -1.49; Ni -1.97 1.53 -0.27; Ni 1.59 -1.78 0.93; W -0.24 0.81 -2.45; W 0.43 0.31 2.54; W -0.70 -2.52 0.65; Ni -2.19 -0.16 1.70; W -1.56 -1.51 -2.14; Ni -2.87 -1.36 -0.16"}}}], "run_times": ["r²SCAN relaxations and elastic bands in our DFT code, for a hop into a vacancy, 4 runs (99 atoms): 25 to 39 s each on one H200.", "searches for lower electronic states, and single points in r²SCAN, PBEsol and RPBE, in our DFT code, 6 runs (99 to 100 atoms): 46 to 142 s each on one H200.", "a search for paths on the learned potential PET-MAD-S 1.6, 4 runs (99 atoms): 51 to 335 s each on 4 vCPUs (AMD EPYC).", "r²SCAN relaxations and elastic bands in our DFT code, for a hop into a vacancy, 4 runs (99 atoms): 23 to 44 s each on one H100.", "searches for lower electronic states, and single points in r²SCAN, PBEsol and RPBE, in our DFT code, 11 runs (99 to 100 atoms): 38 to 137 s each on one H100.", "r²SCAN relaxations in our DFT code, of a guest on the host's site, 4 runs (100 atoms): 179 to 277 s each on 8 vCPUs (AMD EPYC 9755).", "r²SCAN relaxation of an element's crystal in our DFT code, 3 runs (1 to 2 atoms): 7 to 18 s each on 8 vCPUs (AMD EPYC).", "PBEsol relaxation of an element's crystal in our DFT code, 3 runs (1 to 2 atoms): 7 to 12 s each on 8 vCPUs (AMD EPYC).", "RPBE relaxation of an element's crystal in our DFT code, 3 runs (1 to 2 atoms): 8 to 16 s each on 8 vCPUs (AMD EPYC)."]}